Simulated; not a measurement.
{"series": "Capture at the levels of Mg_Hf–W_Hf in Hf₀.₅Zr₀.₅O₂ in hafnia's polar orthorhombic form, with Hf and Zr in alternate (001) planes", "what_changes": "the charge", "about": "These values are gathered from the members' own records, and the series may have further members that aren't given here. A pair of members is compared in the methods that have both. The methods disagree on it if two put it in opposite orders, each by more than any stated margin, and it's otherwise too close to tell if one is within that margin. Signs are counted likewise. A percentage is null where the mean size is within the margin. Agreement between methods doesn't show that they're right.", "quantities": [{"quantity": "the level above the valence band, in eV", "methods_and_checks": ["DFT, in supercells of 120 to 224 sites, with the screened hybrid HSE06, r²SCAN with 1/ε∞ of exact exchange (DD-r²SCAN), the middle-range hybrid HISS and plain r²SCAN. Each has its own band edges and its own curves, along the line between the two charges' minima. A small v is a vacancy. HSE06's levels passed their lab check, missing 55 measured ones, mostly in Si, Ge and GaN, by 0.13 eV on average (10% of the gap), while HISS's and r²SCAN's failed it. HSE06's differences within a host missed by 0.14 eV, nearly their own mean size, its only three in oxides were about 0.4 eV too shallow, and no gate oxide or silicon nitride was checked."], "members": [{"member": "(+2/+1)", "note": "+1 is never the stable charge. Its own record has further notes. Its +2 is a form that was reached from a neighbouring charge, 0.35 eV (6% of the gap) under the search's, and other members may have such a form uncounted.", "HSE06": 1.12, "DD-r²SCAN": 1.2, "HISS": 1.54, "r²SCAN": 0.1}, {"member": "(+1/0)", "note": "+1 is never the stable charge.", "HSE06": 0.84, "DD-r²SCAN": 1.28, "HISS": 1.43, "r²SCAN": 0.14}, {"member": "(0/-1)", "note": "Its own record has further notes.", "HSE06": 3.49, "DD-r²SCAN": 3.77, "HISS": 3.86, "r²SCAN": 2.86}, {"member": "(-1/-2)", "HSE06": 3.87, "DD-r²SCAN": 4.12, "HISS": 4.32, "r²SCAN": 3.18}, {"member": "(-2/-3)", "note": "Its own record has further notes.", "HSE06": 4.92, "DD-r²SCAN": 5.25, "HISS": 5.55, "r²SCAN": 4.19}], "agreement": {"margin": 0.03, "all methods": {"on_each_member's_sign": {"agree": 5, "disagree": 0}, "on_each_pair's_order": {"agree": 9}}, "DD-r²SCAN against HSE06": {"on_each_member's_sign": {"agree": 5, "disagree": 0}, "on_each_pair's_order": {"agree": 9}, "mean_difference": 0.276, "mean_absolute_difference_as_percent_of_the_mean_size": 9.7, "mean_absolute_difference_in_changes_between_members_as_percent_of_their_mean_size": 7.3}, "HISS against HSE06": {"on_each_member's_sign": {"agree": 5, "disagree": 0}, "on_each_pair's_order": {"agree": 10, "disagree": 0}, "mean_difference": 0.492, "mean_absolute_difference_as_percent_of_the_mean_size": 17.3, "mean_absolute_difference_in_changes_between_members_as_percent_of_their_mean_size": 6.3}, "r²SCAN against HSE06": {"on_each_member's_sign": {"agree": 5, "disagree": 0}, "on_each_pair's_order": {"agree": 9}, "mean_difference": -0.754, "mean_absolute_difference_as_percent_of_the_mean_size": 26.5, "mean_absolute_difference_in_changes_between_members_as_percent_of_their_mean_size": 7.5}}}, {"quantity": "the mean of the two charges' relaxation energies, in eV", "methods_and_checks": ["DFT, in supercells of 120 to 224 sites, with the screened hybrid HSE06, r²SCAN with 1/ε∞ of exact exchange (DD-r²SCAN), the middle-range hybrid HISS and plain r²SCAN. Each has its own band edges and its own curves, along the line between the two charges' minima. A small v is a vacancy. These missed their lab check: 20 in HSE06, mostly in GaN, were too large by 0.17 eV on average (53% of their mean), as an offset and not a factor, though changes within a host were good to 28%."], "members": [{"member": "(+2/+1)", "note": "+1 is never the stable charge. Its own record has further notes. Its +2 is a form that was reached from a neighbouring charge, 0.35 eV (6% of the gap) under the search's, and other members may have such a form uncounted. HSE06's, DD-r²SCAN's, HISS's and r²SCAN's rest on an extended curve.", "HSE06": 3.01, "DD-r²SCAN": 3.16, "HISS": 3.54}, {"member": "(+1/0)", "note": "+1 is never the stable charge. HSE06's, DD-r²SCAN's and r²SCAN's rest on an extended curve.", "HSE06": 1.34, "DD-r²SCAN": 1.42, "HISS": 1.54, "r²SCAN": 1.03}, {"member": "(0/-1)", "note": "Its own record has further notes.", "DD-r²SCAN": 1.01, "HISS": 1.07, "r²SCAN": 0.88}, {"member": "(-1/-2)", "HSE06": 0.93, "DD-r²SCAN": 0.97, "HISS": 1.02, "r²SCAN": 0.84}, {"member": "(-2/-3)", "note": "Its own record has further notes. HSE06's, DD-r²SCAN's and r²SCAN's rest on an extended curve.", "HSE06": 1.32, "DD-r²SCAN": 1.39, "HISS": 1.44, "r²SCAN": 1.2}]}, {"quantity": "the classical barrier to capturing an electron, in eV, where the level is in the gap and the curves give one under 2.5", "methods_and_checks": ["DFT, in supercells of 120 to 224 sites, with the screened hybrid HSE06, r²SCAN with 1/ε∞ of exact exchange (DD-r²SCAN), the middle-range hybrid HISS and plain r²SCAN. Each has its own band edges and its own curves, along the line between the two charges' minima. A small v is a vacancy. These missed their lab check: half of 16 in HSE06 were 0.12 to 2.3 eV where the measured activation energy is under 0.09, so a high one doesn't show that the real capture is slow."], "members": [{"member": "(+2/+1)", "note": "+1 is never the stable charge. Its own record has further notes. Its +2 is a form that was reached from a neighbouring charge, 0.35 eV (6% of the gap) under the search's, and other members may have such a form uncounted. HSE06's is 0.0 to 0.3, by where the extension begins. DD-r²SCAN's and r²SCAN's rest on an extended curve.", "DD-r²SCAN": 0.06, "r²SCAN": 0.08}, {"member": "(+1/0)", "note": "+1 is never the stable charge. HSE06's is over 2.5."}, {"member": "(0/-1)", "note": "Its own record has further notes. HSE06's, DD-r²SCAN's and HISS's rest on an extended curve."}, {"member": "(-1/-2)", "r²SCAN": 0.07}, {"member": "(-2/-3)", "note": "Its own record has further notes. HSE06's, DD-r²SCAN's, HISS's and r²SCAN's rest on an extended curve.", "HSE06": 0.09, "DD-r²SCAN": 0.02, "HISS": 0.06}]}, {"quantity": "the classical barrier to capturing a hole, in eV, where the level is in the gap and the curves give one under 2.5", "methods_and_checks": ["DFT, in supercells of 120 to 224 sites, with the screened hybrid HSE06, r²SCAN with 1/ε∞ of exact exchange (DD-r²SCAN), the middle-range hybrid HISS and plain r²SCAN. Each has its own band edges and its own curves, along the line between the two charges' minima. A small v is a vacancy. These missed their lab check: half of 16 in HSE06 were 0.12 to 2.3 eV where the measured activation energy is under 0.09, so a high one doesn't show that the real capture is slow."], "members": [{"member": "(+2/+1)", "note": "+1 is never the stable charge. Its own record has further notes. Its +2 is a form that was reached from a neighbouring charge, 0.35 eV (6% of the gap) under the search's, and other members may have such a form uncounted."}, {"member": "(+1/0)", "note": "+1 is never the stable charge. HSE06's, DD-r²SCAN's and r²SCAN's rest on an extended curve.", "HSE06": 0.04, "DD-r²SCAN": 0.0, "HISS": 0.0}, {"member": "(0/-1)", "note": "Its own record has further notes."}, {"member": "(-1/-2)", "note": "HSE06's is over 2.5. r²SCAN's rests on an extended curve."}, {"member": "(-2/-3)", "note": "Its own record has further notes. HSE06's is over 2.5."}]}]}